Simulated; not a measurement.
{"formula": "KErTe4", "space_group": "P4/nbm", "property": "effective masses", "method": {"name": "r²SCAN+rVV10 without spin–orbit coupling or phonons, as the bare bands' conductivity masses, averaged over each edge's carriers at 300 K", "program": "Our DFT code and BoltzTraP2 26.3.1"}, "notes": ["A carrier's mass is the harmonic mean over directions.", "The distance to the next band is the least at one k-point, among the states within 0.1 eV of the edge.", "Spin–orbit coupling on its heavy atoms can change the masses markedly.", "Real 4f levels, which are left out, can lie within the gap, and then take the place of a band edge.", "Coordinates of k are in the reciprocal axes of the conventional cell.", "The remaining notes are on the crystal's structure and ground state.", "Er is calculated as trivalent, with its 4f electrons held in the core, so their moment and levels are left out. Its PAW file is pslibrary's, regenerated with an added f projector that was set by agreement with VASP.", "Without spin–orbit coupling, a narrow gap in r²SCAN+rVV10 of a compound of Sb, Te, Hg or Tl can be too wide as well as too narrow.", "The ground state's values with spin–orbit coupling are our DFT code's without it, plus the changes that VASP finds in r²SCAN, since our DFT code can't add it with our PAW files that hold 4f electrons in the core."], "caution": "Some of these results are doubtful; see the notes after them.", "structure": {"origin_choice": 2, "cell": {"a": 6.79, "c": 8.595}, "sites": [["K", "2a", 0.25, 0.25, 0], ["Er", "2b", 0.25, 0.25, 0.5], ["Te", "8m", 0.1041, 0.8959, 0.2895]], "relaxed_in": "r²SCAN+rVV10", "starting_structure": "a calculated one, made by putting other elements into a structure from the Materials Project or the Crystallography Open Database and relaxing it with the learned potential PET-OMat"}, "values": {"electron_mass_mₑ": 0.61, "electron_masses_by_direction_mₑ": {"in the ab plane": 0.42, "along c": 7.0}, "electron_density_of_states_mass_mₑ": 2.9, "effective_density_of_conduction_states_at_300_K_per_cm3": 1.3e+20, "conduction_bottom_at": "near k = (0.29, 0.29, 0)", "distance_to_the_next_conduction_band_eV": 0.0, "hole_mass_mₑ": 0.38, "hole_masses_by_direction_mₑ": {"in the ab plane": 0.25, "along c": 21}, "hole_density_of_states_mass_mₑ": 0.81, "effective_density_of_valence_states_at_300_K_per_cm3": 1.8e+19, "valence_top_at": "Γ", "distance_to_the_next_valence_band_eV": 0.76}, "ground_state": {"method": "r²SCAN+rVV10", "program": "our DFT code", "energy_above_hull_meV_per_atom": 10, "magnetic_order_without_4f_moments": "none"}, "notes_on_the_results": {"notes": ["The gap of these bands, 0.28 eV, is well under HSE06's with spin–orbit coupling, 0.56, so a light band's mass is probably too light."], "on_the_method": {"known_error": "These bands' gap is far from HSE06's, which our tests don't cover, and a light band's mass can then be off by a factor of two or more."}}, "run_times": {"this_property": ["Our DFT code, r²SCAN+rVV10 single point with band energies, 6 runs (12 atoms, 64 k-points): from 9 s (bands at 24 k-points) to 42 s (bands at 320 k-points) on 16 vCPUs (Intel Xeon), summing to 3.0 min.", "Our DFT code, r²SCAN+rVV10 single point with band energies (12 atoms, 64 k-points, bands at 1 k-point): 21 s on 4 vCPUs (Intel Xeon).", "BoltzTraP2, band interpolation and Boltzmann transport (12 atoms, 5 bands, 627 irreducible k-points): 11 s on 4 vCPUs (AMD EPYC).", "Together these used 51 vCPU-minutes."]}}